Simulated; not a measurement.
{"formula": "K6EuI8", "space_group": "Fm-3m", "property": "relaxed structure and formation energy", "method": {"name": "r²SCAN+rVV10", "program": "our DFT code"}, "notes": ["A learned potential took the relaxation's first steps, and DFT finished it. No distortion of lower symmetry was looked for, except any that an order of spins or orbitals brings, so the crystal may be unstable against one.", "The values with spin–orbit coupling rest on a further run, with no atom moved and the spins started along c. All the others leave it out. In our tests on six compounds, our DFT code and VASP differed by 0.01 eV per atom on average in the coupling's effect on the formation energy.", "The hull is built from a list of measured and predicted phases of these elements, in the same method. Most of those were relaxed by a learned potential and then loosely by DFT, which in a few left the potential's cell as it was.", "A label such as I1 counts that element's sites, in the structure's order.", "The formation energy is relative to bcc K, distorted bcc Eu (antiferromagnetic in r²SCAN+rVV10) and solid I₂.", "Our list of phases has no other structure of this formula, so none was compared.", "r²SCAN can make the volume of a compound of divalent Eu 5% too small.", "With spin–orbit coupling a gap in r²SCAN+rVV10 is usually too narrow, so it needn't be nearer the real one than the gap without.", "r²SCAN+rVV10 can choose the wrong magnetic order, or give one to a crystal that really has none."], "caution": "Some of these results are doubtful; see the notes after them.", "structure": {"cell": {"a": 13.953}, "sites": [["K", "24d", 0, 0.25, 0.25], ["Eu", "4a", 0, 0, 0], ["I", "8c", 0.25, 0.25, 0.25], ["I", "24e", 0.2338, 0, 0]], "relaxed_in": "r²SCAN+rVV10", "before_relaxation": {"source": "a guess, made by putting other elements into another crystal's structure, and relaxing or resizing it with learned potentials", "space_group": "Fm-3m", "cell": {"a": 14.133}, "sites": [["K", "24d", 0, 0.25, 0.25], ["Eu", "4a", 0, 0, 0], ["I", "8c", 0.25, 0.25, 0.25], ["I", "24e", 0.2321, 0, 0]]}}, "values": {"formation_energy_eV_per_atom": -1.72, "energy_above_hull_meV_per_atom": 8, "cohesive_energy_eV_per_atom": 3.02, "band_gap_eV": 1.69, "gap_is_direct": true, "least_direct_gap_eV": 1.69, "density_g_per_cm3": 3.43, "volume_Å3_per_atom": 45.27, "magnetic_order": "ferromagnetic", "kind_of_order_is_decided_in_this_method": false, "net_moment_μB_per_formula_unit": 7.0, "formation_energy_with_spin_orbit_eV_per_atom": -1.703, "band_gap_with_spin_orbit_eV": 1.36, "dimensions_of_bonding": 3, "is_polar": false, "nearest_neighbours_Å": {"Eu–I": 3.26, "K–I": 3.49}, "neighbours": {"K": "6 I (2 at 3.49 and 4 at 3.50 Å) [KI₆ octahedron, angles 83 to 97°]", "Eu": "6 I at 3.26 Å [EuI₆ octahedron]", "I1": "6 K at 3.49 Å", "I2": "1 Eu at 3.26 Å and 4 K at 3.50 Å"}, "lowest_mixture_of_other_formulas": [{"formula": "KI", "space_group": "Fm-3m", "share_of_atoms": 0.667, "formation_energy_eV_per_atom": -1.693, "structure_is_from": "the Materials Project"}, {"formula": "KEuI3", "space_group": "Cmcm", "share_of_atoms": 0.333, "formation_energy_eV_per_atom": -1.798, "structure_is_by_analogy": true}], "energy_above_that_mixture_meV_per_atom": 8}, "notes_on_the_results": {"notes": ["The relaxed crystal is itself among the listed phases, one built by analogy with a form of K₆SrI₈.", "The magnetic order is undecided, since the lowest states are too close to rank with confidence. The spins lie 9.9 Å or more apart and hardly couple, so they would be paramagnetic at all but the lowest temperatures.", "The band gap is direct, at Γ. Both edges of the gap belong to the majority spin. r²SCAN puts europium's filled 4f states too high, so the real gap may be much wider than r²SCAN's."], "on_the_method": {"known_error": "On compounds with a large volume per atom in our tests, it missed measured formation enthalpies by 0.06 eV per atom and volumes by 1.7% on average. Its competing phases and elements may have used any of our builds. Put on one zero, their energies agreed within 0.13 meV per atom in nine of ten, but about one magnetic run in fifty ended in another state."}}, "run_times": {"relaxation_and_ground_state": ["The learned potential PET-OMat, first guess at the structure, which DFT may not use (15 atoms): 9 s on 4 vCPUs (Intel Xeon).", "Our DFT code, r²SCAN+rVV10 single point, 4 runs (spin-polarised): from 18 s (15 atoms, 2×2×2 k-mesh, light settings) to 32 s (30 atoms, 4 k-points, light settings) on 4 vCPUs (Intel Xeon), summing to 99 s.", "Our DFT code, r²SCAN+rVV10 relaxation, 3 runs (spin-polarised): from 14 s (15 atoms, 16 k-points, 5 steps) to 40 s (30 atoms, 32 k-points, 2 steps) on 16 vCPUs (Intel Xeon), summing to 72 s.", "Our DFT code, r²SCAN+rVV10 single point with band energies, 3 runs (15 atoms, spin-polarised): from 7 s (4×4×4 k-mesh, bands at 2 k-points) to 33 s (4×4×4 k-mesh, bands at 22 k-points) on 16 vCPUs, summing to 56 s.", "Our DFT code, r²SCAN+rVV10+SOC single point with band energies, 2 runs (15 atoms, 2×2×2 k-mesh): 29 s (bands at 7 k-points) and 51 s (with a search for the band edges over many further k-points) on 16 vCPUs (Intel Xeon).", "Together these used 63 vCPU-minutes."]}}